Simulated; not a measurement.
{"formula": "Ge", "space_group": "Fd-3m", "property": "a dopant's or impurity's charge states, levels and formation energy", "of": {"defect": "Zr on Ge's site"}, "series": ["Guests on Ge's site in Ge (Fd-3m)", "Zr on Ge's site in different crystals"], "results": {"r²SCAN": {"method": {"name": "r²SCAN supercell at one k-point, searched from several starting structures in PBEsol, corrected for its size, and set against HSE06's band edges, with the energies of the states that are stable or nearly so from a larger supercell of 128 atoms at four k-points", "program": "VASP 6.6.1 for the supercells and the alignment of the band edges, and our DFT code for the host's permittivities, gap in HSE06 and competing phases, with our own scripts for the search, the relaxations and the size correction", "known_error": "As it's run here, against 33 measured levels of 4d and 5d metals on a site (21 in Si or Ge), this method was 0.18 eV off on average, or 14% of the gap (35% at worst), and mostly too high, where guessing mid-gap is 26% off. Any that it didn't find in the gap (5) count as at its edge. That passed our mark. For impurities of all sorts it missed our pass mark in Ge, since it lacked over a fifth of the levels and it often mistook the change from one guest to another: 29 levels were 24% of the gap off on average, and mostly too high. The tests of the method as it's run here weren't blind: the calculation, and our rules for which values count, were refined after results on those cases had been seen, though nothing was fitted to them. Formation energies were checked only for 8 interstitial 3d metals in Si, and were 0.43 eV (16%) from measured ones on average, and mostly too low.", "formation_energies": "They are VASP's, all lowered by 0.04 eV, which is our DFT code's difference from it on single points at a charge of 0, each with its own elements. That is because VASP's PAW files here are lighter."}, "values": {"host_band_gap_in_HSE06_eV": 0.76, "stable_charges": [0], "further_charges_may_be_stable": true, "transition_levels": [], "formation_energy_with_fermi_level_at_valence_band_top_eV": {"0": 3.49, "-1": 4.43, "-2": 5.36, "-3": 6.46}, "formation_energy_with_fermi_level_in_mid_gap_eV": 3.49, "growth_for_these_energies": {"favours_the_defect": "most", "chemical_potentials_from_elements_at_0_K_eV": {"Zr": -1.89, "Ge": 0.0}, "in_equilibrium_with": ["solid ZrGe₂ from the Materials Project"]}}, "bader_charges": {"method": "Bader's partition of r²SCAN's density in our DFT code, on VASP's structures and spins, in units of e. They are usually much smaller than formal charges.", "by_the_cell's_charge": {"0": {"guest": 1.48, "atom_that_it_replaces": 0.0, "nearest_neighbours": [{"element": "Ge", "count": 4, "mean_charge": -0.28, "in_the_perfect_crystal": 0.0}]}}}, "second_code": {"method": "Our DFT code repeated the stable states in r²SCAN as single points on VASP's structures and spins, with its own PAW files and its own energies of the elements. It then searched each for a lower electronic state, with the spin free and the atoms held. The structures, the band edges, any change in a larger supercell and any hydrogen-like estimate are taken from the first calculation, so those aren't checked.", "formation_energy_from_the_elements_in_mid_gap": {"VASP_eV": 1.64, "dft_eV": 1.6, "difference_as_percent": -2.2}, "search_by_charge": {"0": "It found no state more than 0.05 eV lower."}}}, "HSE06": {"method": {"name": "HSE06 supercell at one k-point, with the atoms relaxed from where r²SCAN left them after a search in PBEsol, and corrected for its size, with r²SCAN's changes of energy in a larger supercell of 128 atoms at four k-points", "program": "Our DFT code, after the semilocal runs in VASP 6.6.1, with our own scripts for the search, the relaxations and the size correction", "known_error": "As it's run here, against 33 measured levels of 4d and 5d metals on a site (21 in Si or Ge), this method was 0.12 eV off on average, or 10% of the gap (32% at worst), and mostly too high, where guessing mid-gap is 26% off. Any that it didn't find in the gap (6) count as at its edge. That passed our mark. For impurities of all sorts it missed our pass mark in Ge, since it lacked over a fifth of the levels and it often mistook the change from one guest to another: 30 levels were 24% of the gap off on average, and mostly too high. The tests of the method as it's run here weren't blind: the calculation, and our rules for which values count, were refined after results on those cases had been seen, though nothing was fitted to them."}, "values": {"host_band_gap_eV": 0.76, "stable_charges": [0], "further_charges_may_be_stable": true, "transition_levels": []}}, "DD-RSH-CAM": {"method": {"name": "DD-RSH-CAM supercell at one k-point, with the atoms relaxed from where r²SCAN left them after a search in PBEsol, and corrected for its size, with r²SCAN's changes of energy in a larger supercell of 128 atoms at four k-points", "program": "Our DFT code, after the semilocal runs in VASP 6.6.1, with our own scripts for the search, the relaxations and the size correction", "known_error": "As it's run here, against 31 measured levels of 4d and 5d metals on a site (21 in Si or Ge), this method was 0.17 eV off on average, or 13% of the gap (32% at worst), and mostly too high, where guessing mid-gap is 25% off. Any that it didn't find in the gap (6) count as at its edge. That passed our mark. It gave no value for 2 more. For impurities of all sorts it missed our pass mark in Ge, since it lacked over a fifth of the levels and it often mistook the change from one guest to another: 30 levels were 23% of the gap off on average, and mostly too high. The tests of the method as it's run here weren't blind: the calculation, and our rules for which values count, were refined after results on those cases had been seen, though nothing was fitted to them."}, "values": {"host_band_gap_eV": 0.71, "stable_charges": [0, -1], "further_charges_may_be_stable": true, "transition_levels": [{"charges": "0/-1", "above_valence_band_eV": 0.66, "below_conduction_band_eV": 0.05}]}}}, "formation_energy_from_the_elements_in_mid_gap": {"about": "The guest comes from its element at 0 K, and any atom that it replaces returns to its own, so no compound limits their chemical potentials. The Fermi level is in the middle of HSE06's gap, and each method has its own lowest charge there. The elements have r²SCAN's structures and magnetic orders in each method, but for weak moments and moves worth under 0.05 eV, and any change that r²SCAN found in a larger supercell is added in each. Unless it's noted otherwise, the r²SCAN and rev-vdW-DF2 values are VASP's, shifted by our DFT code's difference from it on single points in r²SCAN. The HSE06 value comes from the same code and supercells as its levels, with no dispersion forces. The rev-vdW-DF2 value comes from single points in VASP on r²SCAN's structures and spins, at each charge within 0.5 eV of the lowest in r²SCAN. HSE06's and rev-vdW-DF2's formation energies haven't been checked against measurements. HSE06's value rests on elemental Zr, and a hybrid is poorly suited to a metal with partly filled d bands.", "r²SCAN": {"program": "VASP, shifted towards our DFT code", "charge": 0, "energy_eV": 1.6}, "HSE06": {"program": "our DFT code", "charge": 0, "energy_eV": 1.79, "by_charge_with_fermi_level_at_valence_band_top_eV": {"0": 1.79}}, "rev-vdW-DF2": {"program": "VASP, shifted towards our DFT code", "charge": 0, "energy_eV": 1.47}, "agreement": {"on_the_sign": "they agree", "spread_eV": 0.32, "spread_as_percent_of_the_mean_size": 20}}, "explaining_quantities": {"about": "These are for the first supercell, and the charges that came out stable, except those whose energy is only an estimate. Each functional relaxes from the last one's structure, and stops once it's predicted to gain under 8 meV more (16 in r²SCAN, after its first step), so distances may be a few hundredths of an Å off its own minimum, or still the last one's. One k-point can split bonds that should be equal, by as much as 6% for a soft centre in a narrow gap, and so a splitting of that size doesn't show a real distortion. A guest's move off its site may be false too. Orbitals are Kohn–Sham ones at the supercell's one k-point, which misses the band edges, and count from that functional's own valence-band top with no correction for the cell's charge, so they aren't transition levels. The nearest atoms needn't all be bonded.", "host_band_edges_on_r²SCAN's_structure_with_the_mean_potentials_aligned": {"r²SCAN": {"valence_band_top_eV": 0.0, "conduction_band_bottom_eV": 0.39}, "HSE06": {"valence_band_top_eV": -0.14, "conduction_band_bottom_eV": 0.62}}, "host_static_permittivity_in_r²SCAN_principal_values": [17.6, 17.6, 17.6], "r²SCAN": {"moments_and_shares": "within VASP's atomic spheres", "nearest_atoms_of_the_replaced_atom_Å": {"Ge": [2.45, 2.45, 2.46, 2.46]}, "by_charge": {"0": {"nearest_atoms_Å": {"Ge": [2.56, 2.57, 2.57, 3.03, 3.15, 3.15]}, "largest_move_of_a_host_atom_Å": 0.59, "the_cell's_moment_μB": 0, "highest_filled_orbital": {"eV": -0.21, "percent_on_the_guest": 10}, "lowest_empty_orbital": {"eV": 0.89, "percent_on_the_guest": 40}}}}, "HSE06": {"moments_and_shares": "Hirshfeld's and Voronoi's, in our DFT code", "nearest_atoms_of_the_replaced_atom_Å": {"Ge": [2.45, 2.45, 2.46, 2.46]}, "by_charge": {"0": {"nearest_atoms_Å": {"Ge": [2.56, 2.56, 2.58, 2.98, 3.17, 3.17]}, "largest_move_of_a_host_atom_Å": 0.61, "the_cell's_moment_μB": 0, "highest_filled_orbital": {"eV": -0.28, "percent_on_the_guest": 7}, "lowest_empty_orbital": {"eV": 1.22, "percent_on_the_guest": 27}}}}, "DD-RSH-CAM": {"moments_and_shares": "Hirshfeld's and Voronoi's, in our DFT code", "nearest_atoms_of_the_replaced_atom_Å": {"Ge": [2.45, 2.45, 2.46, 2.46]}, "by_charge": {"0": {"nearest_atoms_Å": {"Ge": [2.56, 2.56, 2.58, 2.95, 3.15, 3.15]}, "largest_move_of_a_host_atom_Å": 0.67, "the_cell's_moment_μB": 0, "highest_filled_orbital": {"eV": -0.24, "percent_on_the_guest": 7}, "lowest_empty_orbital": {"eV": 1.06, "percent_on_the_guest": 27}}, "-1": {"nearest_atoms_Å": {"Ge": [2.65, 2.66, 2.66, 2.68, 2.69, 2.73, 2.94, 2.99, 3.0]}, "guest_off_its_site_Å": 2.25, "largest_move_of_a_host_atom_Å": 0.72, "the_cell's_moment_μB": 1, "moment_on_the_guest_μB": 0.37, "highest_filled_orbital": {"eV": 0.22, "percent_on_the_guest": 26}, "lowest_empty_orbital": {"eV": 0.88, "percent_on_the_guest": 18}}}}}, "structure": {"host": {"relaxed_in": "r²SCAN", "relaxed_by": "our DFT code", "origin_choice": 2, "cell": {"a": 5.676}, "sites": [["Ge", "8a", 0.125, 0.125, 0.125]], "starting_structure": "a measured one from the Crystallography Open Database"}, "defect_in_r²SCAN": {"supercell_vectors_Å": [[8.515, -8.515, 0.0], [8.515, 0.0, 8.515], [0.0, -8.515, 8.515]], "the_16_nearest_atoms_from_the_guest_by_charge_Å": {"0": [["Ge", -0.8, 2.32, 0.74], ["Ge", 2.31, -0.82, 0.74], ["Ge", -0.77, -0.76, -2.33], ["Ge", 1.7, 1.71, -1.84], ["Ge", 0.7, -2.22, 2.12], ["Ge", -2.22, 0.73, 2.12], ["Ge", -2.22, -2.21, -0.84], ["Ge", -0.75, -0.74, 3.48], ["Ge", -3.58, -0.75, 0.64], ["Ge", -0.77, -3.58, 0.64], ["Ge", 3.56, 0.67, 2.17], ["Ge", 0.67, 3.57, 2.18], ["Ge", 3.55, -2.25, -0.75], ["Ge", -2.25, 3.55, -0.75], ["Ge", 0.66, -2.22, -3.62], ["Ge", -2.23, 0.66, -3.62]]}}}, "notes": {"on all the methods": ["Charges from +2 to −4 were calculated, in a supercell of 54 atoms whose images lie 12.0 Å apart. There, at one mean-value k-point, away from Γ, VASP relaxed 73 defect structures with PBEsol, and then, with r²SCAN, the best at each charge that the defect held. A relaxation stops, often at its first step in the second functional, once it is predicted to gain under 4 meV more in the first or 8 meV in the second (16 after its first step), and that gain is counted. One that runs out of steps may have up to 50 meV left. The size correction (after Kumagai and Oba) uses a static permittivity of 17.6. Across a direct gap of only 0.35 eV that permittivity may be too large, and so the correction too small. Of the structures in PBEsol, 36 began from random distortions, at charges of 0, −1 and −2. Where PBEsol left other forms near the best there, the lowest few were relaxed in r²SCAN too. Next, five in PBEsol began from the best structure of a nearby charge. Of the forms from PBEsol, the best with the guest on its site was also relaxed in r²SCAN, however high it lay, at −2. That stage found no clearly lower state that is counted. Since the first supercell's size can decide between close structures, two more of them, at charges of 0 and −1, were relaxed in r²SCAN in a larger one too. For the charge 0 such a structure lies 0.24 eV (32% of HSE06's gap) below the earlier choice there, and 0.26 eV below it in the first supercell. It takes that one's place in both cells. A structure that was replaced didn't go on to the hybrids, in which it could be the lower.", "Only the nearest neighbours are listed, so longer bonds may be left out.", "Every value leaves out spin–orbit coupling, which in r²SCAN narrows the host's gap by 0.09 eV (26%).", "The host was relaxed with its symmetry kept. On a coarser k-mesh that both codes took, VASP's gap with the supercell's PAW files differs from our DFT code's in HSE06 by −0.033 eV (−4.3%), and in DD-RSH-CAM by −0.028 eV (−4.0%).", "DD-RSH-CAM's share of exact exchange comes from the electronic permittivity in r²SCAN, and wasn't made self-consistent. Fitted to the screening in the random-phase approximation on r²SCAN's bands, its inverse range is 1.20 Å⁻¹.", "On r²SCAN's lattice Ge's conduction-band bottom lies at Γ in r²SCAN, and in HSE06 the valleys at Γ and L are level to within 0.01 eV. A shallow donor's estimate takes the mass at Γ, which is much lighter, so it is too shallow.", "The search can still miss a lower structure. In 91 settled defects of a random sample, twelve further random starting structures at each charge that they held lowered the least energy at some Fermi level by over 0.1 eV in 11, in r²SCAN's first supercell. The median of those falls was 0.4 eV (17% of the gap), and the largest 1.9 eV. Counting unstable charges too, 27 of 424 states fell by over 0.1 eV. This record's values include no such further random structures.", "To scale any error here, 0.1 eV is 13% of this crystal's gap in HSE06. The tests and other runs of ours that the methods' notes cite mostly used earlier builds of the programs."], "on r²SCAN": ["Aligned by the mean electrostatic potential, HSE06's valence-band top lies 0.14 eV below r²SCAN's, and its conduction-band bottom 0.23 eV above r²SCAN's, whose gap is 0.39 eV with the supercell's settings. Unless it is said below, a deep level stays put while those edges move, so its depth changes by that edge's shift.", "With r²SCAN, VASP also relaxed the states that are stable or nearly so in a larger supercell, of 128 atoms whose images lie 16.1 Å apart, and corrected them likewise. That changed their energies by +0.27 eV at 0, +0.36 eV at −1, +0.31 eV at −2 and +0.20 eV at −3. In that cell they and the perfect crystal were last relaxed with four k-points in place of one, which by itself changed their energies by up to 0.16 eV. But at −2 the run with four can't be used, as it didn't finish, moved the far atoms too or brought one of the defect's levels into a band. So the energy there is less sure, and takes that change from the nearest charge that has its own. The results include those changes, while the structures are the first cell's. Any other charge takes the change of the nearest one that was repeated, or of that one's earlier structure where the larger cell chose another. Counting from the valence-band top, and with the structures that the larger cell chose, the first cell alone gave no level in the gap. A still larger cell might move the formation energy by up to as much again, either way.", "The defect is neutral at every Fermi level, with no level in the gap. No negative state was found to be stable in the gap (though the crossing (0/−1) lies only 0.18 eV inside the conduction band).", "At a charge of 0, it has 4 Ge at 2.56 to 3.03 Å, where Ge had 4 Ge at 2.46 Å, and lies 1.2 Å off the site.", "At a charge of −2 it or the atoms near it can rearrange, but the best such structure that was found misses being stable by 0.36 eV where it comes nearest: it has 9 Ge at 2.55 to 3.03 Å, where Ge had 4 Ge at 2.46 Å (of which 1 Ge is now 4.19 Å away), and lies 2.3 Å off the site, and 2 Ge atoms have moved 0.6 to 0.7 Å towards the defect's site.", "Where Zr has a partly filled d or f shell, its levels are less sure, since r²SCAN misplaces such a shell.", "With the Fermi level at the valence-band top, the formation energy is 7.72 eV at a charge of −4. By these runs that charge is never stable, and in a larger cell the defect may not keep it.", "The chemical potentials rest on energies at 0 K in r²SCAN, by our DFT code, of the elements, the host and any competing phases, each relaxed within its symmetry and searched for lower magnetic states in small cells. Those phases were picked from lists of known and predicted crystals by earlier calculations and learned potentials' estimates, so one may have been missed. Unmeasured cells that seem to be only the host with a little of the guest weren't counted."], "on HSE06": ["Our DFT code then relaxed the perfect cell and six of the defect's structures in HSE06, on the same lattice. The perfect cell's atoms hardly moved. The valence-band top is the perfect cell's highest level, moved by HSE06's step from its k-point to the true top, and the gap of 0.8 eV is HSE06's by our DFT code.", "At each structure's end our DFT code searched for a lower electronic state, with the net spin free. The atoms were held in that search, so it can miss a state that is lower only once they have moved. For the states that count it found none more than 0.03 eV lower.", "With r²SCAN, VASP also relaxed the states that are stable or nearly so in a larger supercell, of 128 atoms whose images lie 16.1 Å apart, and corrected them likewise. That changed their energies by +0.27 eV at 0, +0.36 eV at −1, +0.31 eV at −2 and +0.20 eV at −3. In that cell they and the perfect crystal were last relaxed with four k-points in place of one, which by itself changed their energies by up to 0.16 eV. But at −2 the run with four can't be used, as it didn't finish, moved the far atoms too or brought one of the defect's levels into a band. So the energy there is less sure, and takes that change from the nearest charge that has its own. HSE06 wasn't run in that cell, and its energies at those charges are given the same changes. Any other charge takes the change of the nearest one that was repeated, or of that one's earlier structure where the larger cell chose another.", "The defect is neutral at every Fermi level, with no level found in the gap. No positive state was found to be stable in the gap. No negative state was found to be stable in the gap (though the crossing (0/−1) lies only 0.13 eV inside the conduction band).", "Counting from the valence-band top, the study from r²SCAN's energies, in the same gap, has no level in the gap.", "At a charge of 0, it has 4 Ge at 2.56 to 2.98 Å, where Ge had 4 Ge at 2.46 Å, and lies 1.1 Å off the site.", "At a charge of −2 it can rearrange, but the best such structure that was found misses being stable by 0.32 eV where it comes nearest: it has 9 Ge at 2.55 to 3.02 Å, where Ge had 4 Ge at 2.46 Å (of which 1 Ge is now 4.18 Å away), and lies 2.3 Å off the site, and 2 Ge atoms have moved 0.6 to 0.7 Å towards the defect's site.", "The defect's own relaxation in HSE06 gained 0.01 eV at 0, 0.01 eV at −1, 0.02 eV at −2, 0.01 eV at −3 and 0.01 eV at −4.", "Where Zr has a partly filled d or f shell, its levels are less sure, since its starting structures and spins come from semilocal functionals, and a hybrid too can misplace such a shell."], "on DD-RSH-CAM": ["Our DFT code then relaxed the perfect cell and six of the defect's structures in DD-RSH-CAM, on the same lattice. The perfect cell's atoms hardly moved. The valence-band top is the perfect cell's highest level, moved by DD-RSH-CAM's step from its k-point to the true top, and the gap of 0.7 eV is DD-RSH-CAM's by our DFT code. DD-RSH-CAM's share of exact exchange falls from 100% at short range to 6% at long range, which is the inverse of the crystal's electronic permittivity, and is half way between at 0.4 Å.", "At each structure's end our DFT code searched for a lower electronic state, with the net spin free. The atoms were held in that search, so it can miss a state that is lower only once they have moved. For the states that count it found none more than 0.03 eV lower.", "With r²SCAN, VASP also relaxed the states that are stable or nearly so in a larger supercell, of 128 atoms whose images lie 16.1 Å apart, and corrected them likewise. That changed their energies by +0.27 eV at 0, +0.36 eV at −1, +0.31 eV at −2 and +0.20 eV at −3. In that cell they and the perfect crystal were last relaxed with four k-points in place of one, which by itself changed their energies by up to 0.16 eV. But at −2 the run with four can't be used, as it didn't finish, moved the far atoms too or brought one of the defect's levels into a band. So the energy there is less sure, and takes that change from the nearest charge that has its own. DD-RSH-CAM wasn't run in that cell, and its energies at those charges are given the same changes. Any other charge takes the change of the nearest one that was repeated, or of that one's earlier structure where the larger cell chose another.", "As the Fermi level rises through the gap, the defect's charge goes from 0 to −1. (0/−1) lies 0.66 eV above the valence-band top and 0.05 eV below the conduction-band bottom. No positive state was found to be stable in the gap.", "Counting from the valence-band top, the study from r²SCAN's energies, in HSE06's gap of 0.8 eV, has no level in the gap.", "At a charge of 0, it has 4 Ge at 2.56 to 2.95 Å, where Ge had 4 Ge at 2.46 Å, and lies 1.2 Å off the site. At a charge of −1, with one unpaired electron and 37% of the atoms' spin on one Zr, it has 9 Ge at 2.65 to 3.00 Å, where Ge had 4 Ge at 2.46 Å (of which 1 Ge is now 4.20 Å away), and lies 2.2 Å off the site, and 2 Ge atoms have moved 0.5 to 0.7 Å towards the defect's site.", "The defect's own relaxation in DD-RSH-CAM gained 0.02 eV at 0, 0.02 eV at −1, 0.03 eV at −2, 0.02 eV at −3 and 0.02 eV at −4.", "Where Zr has a partly filled d or f shell, its levels are less sure, since its starting structures and spins come from semilocal functionals, and a hybrid too can misplace such a shell.", "The level (0/−1) lies so near the conduction-band bottom that the charge −1 may not be stable.", "At a charge of −1 it has moved so far that it is really an interstitial beside a vacancy."]}, "run_times": ["HSE06 single point, with a search for lower states, in our DFT code (54 atoms): 136 s on 8 vCPUs (AMD EPYC).", "HSE06 relaxation, with a search for lower states, in our DFT code, 6 runs (54 atoms): 59 to 633 s each on 8 vCPUs (AMD EPYC, Intel Xeon).", "HSE06 band edges of the host in our DFT code (2 atoms): 6 s on 16 vCPUs (AMD EPYC).", "HSE06 relaxation, with a search for lower states, in our DFT code (54 atoms): 30 s on one H200.", "DD-RSH-CAM single point, with a search for lower states, in our DFT code (54 atoms): 165 s on 8 vCPUs (AMD EPYC).", "DD-RSH-CAM relaxation, with a search for lower states, in our DFT code, 2 runs (54 atoms): 87 to 295 s each on 8 vCPUs (AMD EPYC).", "DD-RSH-CAM band edges of the host in our DFT code (2 atoms): 5 s on 16 vCPUs (AMD EPYC).", "DD-RSH-CAM relaxation, with a search for lower states, in our DFT code, 5 runs (54 atoms): 27 to 40 s each on one H200.", "HSE06 single point of a reference in our DFT code, 2 runs (2 atoms): 16 to 18 s each on 8 vCPUs (AMD EPYC).", "r²SCAN single point, with a search for lower states, in our DFT code, 2 runs (54 atoms): 27 to 48 s each on 8 vCPUs (AMD EPYC).", "r²SCAN single point of a reference in our DFT code, 2 runs (2 atoms): 4 to 13 s each on 8 vCPUs (AMD EPYC, Intel Xeon)."]}